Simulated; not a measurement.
{"formula": "Sb2S3", "space_group": "C2/m", "property": "point defect", "of": {"defect": "interstitial S"}, "method": {"name": "HSE06 supercell at one k-point, with the atoms held where r²SCAN+rVV10 left them after a search in PBEsol, and corrected for its size", "program": "VASP 6.6.1, with our DFT code for the band gap and the permittivities, and pydefect 0.10.1 for the correction"}, "notes": ["Charges from +2 to −2 were calculated, in a supercell of 50 atoms whose images lie 11.2 Å apart. There, at one mean-value k-point, away from Γ, VASP relaxed 19 defect structures with PBEsol, and then, with r²SCAN+rVV10, the best at each charge that the defect held. A relaxation stops, often at its first step in the second functional, once it is predicted to gain under 4 meV more in the first or 8 meV in the second, and that gain is counted. One that runs out of steps may have up to 50 meV left. The size correction (after Kumagai and Oba) uses a static permittivity of 9 to 70 by axis.", "Only its likeliest places were calculated, so a lower one may have been missed. Only the nearest neighbours are listed, so longer bonds may be left out.", "The remaining notes are on the crystal's structure and ground state.", "The gap in r²SCAN+rVV10 is typically 20 to 30% too narrow, by our tests."], "caution": "Some of these results are doubtful; see the notes after them.", "values": {"host_band_gap_eV": 1.61, "stable_charges": [2, 0, -2], "transition_levels": [{"charges": "+2/0", "above_valence_band_eV": 0.47, "below_conduction_band_eV": 1.14}, {"charges": "0/-2", "above_valence_band_eV": 1.1, "below_conduction_band_eV": 0.5}]}, "structure": {"cell": {"a": 13.762, "b": 3.805, "c": 11.176, "beta": 80.95}, "sites": [["Sb", "4i", 0.1284, 0, 0.4894], ["Sb", "4i", 0.2847, 0, 0.8319], ["S", "4i", 0.1342, 0, 1.0729], ["S", "4i", 0.2925, 0, 0.3682], ["S", "4i", 0.4263, 0, 0.6556]], "relaxed_in": "r²SCAN+rVV10", "starting_structure": "a guess, made by putting other elements into a known structure and scaling its cell"}, "ground_state": {"method": "r²SCAN+rVV10", "program": "our DFT code", "energy_above_hull_meV_per_atom": 50, "magnetic_order": "none"}, "notes_on_the_results": {"notes": ["VASP then ran HSE06 on six of the defect's structures and on the perfect cell, with the atoms held. Those are the states that were stable in r²SCAN or might become so, and the hybrid hasn't tested any other charge. The valence-band top is the perfect cell's highest level, moved by r²SCAN's step from its k-point to the true top, and the gap of 1.6 eV is HSE06's by our DFT code. These values leave out spin–orbit coupling, which narrows the ground state's gap by 0.04 eV.", "As the Fermi level rises through the gap, the defect's charge goes from +2 to 0, then −2. (+2/0) lies 0.47 eV above the valence-band top and 1.14 eV below the conduction-band bottom. It takes more than one electron at once (negative U), and there the charge +1 lies 0.31 eV higher. (0/−2) lies 1.10 eV above the valence-band top and 0.50 eV below the conduction-band bottom. It takes more than one electron at once (negative U), and there the charge −1 lies 0.91 eV higher.", "Counting from the valence-band top, the study from r²SCAN+rVV10's energies, in the same gap, has (+2/0) at 0.41 eV; (0/−2) at 1.03 eV.", "At a charge of −2, it has 2 Sb at 2.50 Å, and 2 Sb atoms have moved 1.0 Å towards it. At a charge of 0, it has 1 S at 2.03 Å, and one S atom has moved 1.2 Å off its site. At a charge of +2, it has 2 S at 2.08 Å.", "At a charge of −2, HSE06 leaves a force of 0.7 eV/Å, net of any in the perfect cell, on an atom, so that state might gain up to some tenths of an eV by relaxing.", "The remaining notes are on the crystal's structure and ground state.", "The crystal's relaxation moved far from the starting structure.", "Started from a learned potential's guess instead, DFT relaxes the crystal into another form, with space group C2/m and 26.08 Å³ per atom, which is 12 meV per atom lower.", "The crystal lies 50 meV per atom above another structure of this formula, one from the Materials Project in space group Pnma."], "on_the_method": {"known_error": "This sort of defect wasn't checked systematically, but donors' levels deeper than 0.1 eV were 0.3 eV from measured ones on average, and anion vacancies' 0.5 eV."}}, "run_times": {"this_property": ["Our DFT code, r²SCAN single point, 2 runs (10 atoms): 7 s (36 k-points) and 14 s (144 k-points) on 4 vCPUs (AMD EPYC).", "Our DFT code, r²SCAN single point with band energies (10 atoms, 36 k-points, bands at 98 k-points): 6 s on 16 vCPUs (AMD EPYC).", "Our DFT code, r²SCAN single point with band energies, 2 runs (10 atoms, 36 k-points): 9 s (bands at 15 k-points) and 12 s (bands at 31 k-points) on 4 vCPUs (AMD EPYC).", "Our DFT code, HSE06 single point with band energies (10 atoms, 60 k-points, bands at 3 k-points): 2.5 min on 16 vCPUs (AMD EPYC).", "Our DFT code, r²SCAN single point with band energies (10 atoms, 96 k-points, bands at 4 k-points): 12 s on 4 vCPUs (Intel Xeon).", "Our DFT code, r²SCAN DFPT Γ-point phonons, permittivity and Born charges with their ground state (10 atoms, 96 k-points, further k-points of its own for the field's response): 47 s on 16 vCPUs (AMD EPYC).", "Our DFT code, r²SCAN DFPT Γ-point phonons with their ground state (10 atoms, 405 k-points): 82 s on 16 vCPUs (AMD EPYC).", "pydefect, finite-size charge corrections, 26 runs: 2 to 10 s each on 4 vCPUs (AMD EPYC), summing to 74 s.", "Its runs, timed or not, include those on the perfect crystal, and the semilocal search for the defect's structures."]}}